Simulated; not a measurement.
{"formula": "KBa2Cr2F11", "space_group": "I4/mmm", "property": "electric field gradients and quadrupole couplings", "method": {"name": "r²SCAN+U (U = 1 eV on Cr)", "program": "dft", "known_error": "In our tests on 74 crystals, none a known magnet or with a U, 83 quadrupole couplings lay typically 10% from the measured ones, but small ones can be far off, and in four salts with nearly degenerate d orbitals Fe's Mössbauer splittings were mostly 1.6 to 3 times too large."}, "notes": ["The gradients are for atoms at rest. Vzz is the tensor's principal value of largest size. A coupling is the size of eQVzz/h, for the isotope's tabulated quadrupole moment Q (Stone, IAEA, INDC(NDS)-0833, 2021). A site's number counts its element's sites in the structure's order.", "The gradients are those of the magnetic state, whose order, uneven filling of the orbitals or slight distortion can give a site a gradient or an asymmetry that the structure's symmetry forbids. Where it makes a site's atoms differ, the largest is given. An NQR line leaves out the hyperfine field of that order, which would split it.", "The remaining notes are on the crystal's structure and ground state.", "In our tests on five chlorides and bromides, the gap in r²SCAN with a U was up to 1.5 eV too narrow. We have tested no fluoride, whose gap may be several eV too narrow.", "r²SCAN+U can choose the wrong magnetic order, or give one to a crystal that really has none."], "values": {"sites": {"K": {"Vzz_1e21_V_per_m2": -0.9, "asymmetry": 0.0, "Vzz_axis": "along c", "isotope": "39K", "quadrupole_coupling_size_MHz": 1.32, "highest_NQR_line_MHz": 0.659}, "Ba": {"Vzz_1e21_V_per_m2": -3.54, "asymmetry": 0.0, "isotope": "137Ba", "quadrupole_coupling_size_MHz": 20.2, "highest_NQR_line_MHz": 10.1}, "Cr": {"Vzz_1e21_V_per_m2": 0.66, "asymmetry": 0.0, "isotope": "53Cr", "quadrupole_coupling_size_MHz": 2.39, "highest_NQR_line_MHz": 1.19}, "F1": {"Vzz_1e21_V_per_m2": 12.8, "asymmetry": 0.0}, "F2": {"Vzz_1e21_V_per_m2": 5.89, "asymmetry": 0.0}, "F3": {"Vzz_1e21_V_per_m2": 6.73, "asymmetry": 0.03}}}, "structure": {"cell": {"a": 5.878, "c": 15.277}, "sites": [["K", "2a", 0, 0, 0], ["Ba", "4d", 0, 0.5, 0.25], ["Cr", "4e", 0, 0, 0.3766], ["F", "2b", 0, 0, 0.5], ["F", "4e", 0, 0, 0.2519], ["F", "16m", 0.2296, 0.2296, 0.3693]], "relaxed_in": "r²SCAN+U (U = 1 eV on Cr)", "starting_structure": "a calculated one, made by putting other elements into a structure from the Materials Project or the Crystallography Open Database and relaxing it with the learned potential PET-OMat"}, "ground_state": {"method": "r²SCAN+U", "program": "dft", "energy_above_hull_meV_per_atom": 27, "magnetic_order": "antiferromagnetic"}, "run_times": {"this_property": ["r²SCAN+U single point with electric field gradients (16 atoms, 147 k-points, spin-polarised): 1.7 min on 4 vCPUs (Intel Xeon)."]}}